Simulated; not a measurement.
{"formula": "MgMoO4", "space_group": "C2/m", "property": "point defect", "of": {"defect": "Li on Mg's site", "site": ["Mg", "4g", 0, 0.1793, 0]}, "method": {"name": "r²SCAN supercell at one k-point, searched from several starting structures in PBEsol, relaxed in VASP, given its energies by single points in our DFT code, corrected for its size, and set against HSE06's band edges", "program": "VASP 6.6.1 for the supercells' structures, with our DFT code for their energies, our DFT code for the band edges and the permittivity, and pydefect 0.10.1 for the correction", "known_error": "Twenty-four acceptors' levels were 0.26 eV from measured ones on average, and mostly too deep, and localised holes were up to 0.8 eV too deep; formation energies were 0.5 eV off for Schottky and Frenkel pairs, nearly all in halides, and a like calculation of neutral oxygen vacancies was 0.8 eV off. All those tests but the oxygen vacancies' had VASP's energies for the supercells, and not our DFT code's. The cells weren't relaxed again in our DFT code, which would usually change the energies only slightly. A capture's relaxation and emission peak are more sensitive to that."}, "notes": ["Charges from +1 to −1 were calculated, in a supercell of 96 atoms whose images lie 10.6 Å apart. There, at one mean-value k-point, away from Γ, VASP relaxed nine defect structures with PBEsol, and then, with r²SCAN, the best at each charge that the defect held. A relaxation stops, often at its first step in the second functional, once it is predicted to gain under 4 meV more in the first or 8 meV in the second, and that gain is counted. One that runs out of steps may have up to 50 meV left. The size correction (after Kumagai and Oba) uses a static permittivity of 6.8 to 7.3 by axis. Of two sites it is on the one that is lowest at a charge of −1, by 0.10 eV in PBEsol. Its other charges were started only there, and on another site its levels may differ.", "The remaining notes are on the crystal's structure and ground state.", "In a wide-gap oxide of Ti, V, Nb, Ta, Mo or W, the gap in r²SCAN is typically 0 to 15% below the measured edge of absorption, by our tests."], "caution": "Some of these results are doubtful; see the notes after them.", "values": {"host_band_gap_eV": 5.2, "stable_charges": [1, 0, -1], "transition_levels": [{"charges": "+1/0", "above_valence_band_eV": null, "below_conduction_band_eV": null}, {"charges": "0/-1", "above_valence_band_eV": 1.38, "below_conduction_band_eV": 3.82, "kind": "hole localised at the defect"}], "formation_energy_with_fermi_level_at_valence_band_top_eV": {"+1": null, "0": 1.81, "-1": 3.19}, "formation_energy_with_fermi_level_in_mid_gap_eV": 0.59, "growth_for_these_energies": {"favours_the_defect": "most", "chemical_potentials_from_elements_at_0_K_eV": {"Li": -3.49, "Mg": -5.57}, "in_equilibrium_with": ["O₂ gas at 1000 K and 1 bar", "solid MoO₃ from the Materials Project", "solid Li₂Mg₂Mo₃O₁₂ (structure by analogy)"]}, "unpaired_electrons": {"+1": null, "0": 1, "-1": 0}, "capture_of_a_carrier": {"charge_before": 0, "captures": "electron", "zero_phonon_line_eV": 3.82, "relaxation_energy_eV": 1.49, "mean_phonon_energy_meV": 57, "huang_rhys_factor": 26.3, "classical_barrier_to_nonradiative_capture_eV": 0.9, "emission_peak_if_radiative_eV": 2.32, "emission_width_at_300_K_eV": 0.77}}, "structure": {"cell": {"a": 10.289, "b": 9.276, "c": 7.042, "beta": 107.12}, "sites": [["Mg", "4g", 0, 0.1793, 0], ["Mg", "4i", 0.201, 0, 0.3579], ["Mo", "4h", 0, 0.2496, 0.5], ["Mo", "4i", 0.2697, 0, 0.905], ["O", "4i", 0.1407, 0, 0.0392], ["O", "4i", 0.1995, 0, 0.6453], ["O", "8j", 0.0417, 0.1527, 0.3037], ["O", "8j", 0.1343, 0.3441, 0.0282], ["O", "8j", 0.1419, 0.3555, 0.6084]], "relaxed_in": "r²SCAN", "starting_structure": "a measured one from the Crystallography Open Database"}, "ground_state": {"method": "r²SCAN", "program": "our DFT code", "energy_above_hull_meV_per_atom": 0, "magnetic_order": "none"}, "notes_on_the_results": {"notes": ["Aligned by the mean electrostatic potential, HSE06's valence-band top lies 0.72 eV below r²SCAN's, and its conduction-band bottom 0.38 eV above r²SCAN's, whose gap is 4.10 eV with the supercell's settings. Unless it is said below, a deep level stays put while those edges move, so its depth changes by that edge's shift.", "The formation energies and levels are from single points in our DFT code with r²SCAN, at the same k-point, on the structures that VASP relaxed: the perfect cell's and the defect's at charges of +1, 0 and −1, and also as the trapped hole distorts it. The elements' energies are our DFT code's too, as the chemical potentials are. The structures, the spins, the orbitals that decide which states count and the relaxation that follows a capture are VASP's. So are r²SCAN's own gap and band edges above, and the energy by which the perfect crystal traps a carrier, which therefore compares only roughly with the energies here.", "The level (+1/0) isn't settled, since if the localised hole comes out too deep, it comes out too near the valence band. At the level (0/−1) the hole is localised on a single O (one with 1 Li, 1 Mg and 1 Mo neighbours). Its energy is taken from the orbital that it empties, in the distorted cell with that orbital filled, since r²SCAN would spread it out, and moves with the valence-band top from r²SCAN to HSE06.", "At a charge of −1, it has 6 O at 2.03 to 2.30 Å, where Mg had 6 O at 2.03 to 2.17 Å. At a charge of +1, it has 6 O at 2.01 to 2.42 Å, where Mg had 6 O at 2.03 to 2.17 Å, and lies 0.4 Å off the site, and 2 O atoms have moved 0.9 Å off their sites. At a charge of 0 the defect has the localised hole. 69% of its orbital is on one O, with 21% on another O nearby. The first O's bond to Mo, of 1.77 Å, lengthens by 0.14 Å, its bond to Mg, of 2.08 Å, lengthens by 0.03 Å, and its bond to Li, of 2.13 Å, lengthens by 0.03 Å. Farther out, one O at 2.95 Å moves most, by 0.53 Å.", "At a charge of 0 the defect can capture an electron from the conduction-band bottom, which frees 3.82 eV. The atoms then move, by 4.8 amu^½ Å in mass-weighted distance, and give 1.49 eV to phonons, so the emission peaks at 2.32 eV. Of that relaxation, 0.30 eV is the correction for the cell's size, mostly for the ions' polarisation beyond it. The motion and its forces are only those within the cell. By the forces that set off that motion, the phonons' mean energy is 57 meV, and so the Huang–Rhys factor is 26. That makes the band 0.69 eV wide at half its height in the cold, and 0.77 eV at 300 K. The two states' parabolas cross 0.90 eV up, which is the classical barrier to capture without light. Any error in HSE06's gap passes into these energies. Stiff modes rule the phonons' mean energy, so the Huang–Rhys factor is a lower bound. The electron is taken from its band's edge, though by this method it first traps itself in this crystal, by 0.89 eV, which would lower the zero-phonon line by as much. In our tests in GaN, this method's emission peaks were 0.15 to 0.9 eV too low.", "By this method a hole also traps itself in the perfect crystal, by 0.75 eV, so no more than the rest of its depth binds it to the defect.", "O₂ is taken as no richer than at 1000 K and 1 bar, and all else is at 0 K. With the Fermi level less than 2.00 eV below the conduction-band bottom its energy is below zero, so it would form until it had pushed the Fermi level back.", "The charge 0 is stable by only 0.28 eV, which is within this method's error, so it may not be stable at all. This Li has no valence electron left to give once the defect's charge is −1, so at +1 the further holes are on the host's atoms, some of which may have formed a new bond. Only the nearest neighbours are listed, so longer bonds may be left out. In such a compound of Mo, HSE06's gap may be too wide as well as too narrow, and the levels' depths err with it. The edges' error also passes into the formation energies of charged states, and of those with a shallow or localised carrier.", "With two or more holes, this defect may have a lower structure than the search found, since two O atoms can then bond, and not every pair was tried. So the values that this is likeliest to change aren't given, and the others are for the structures that were found."]}, "run_times": {"this_property": ["Our DFT code, r²SCAN single point, 6 runs: from 21 s (24 atoms, 36 k-points) to 3.9 min (96 atoms, 1 k-point, spin-polarised) on 4 vCPUs (Intel Xeon), summing to 9.3 min.", "Our DFT code, HSE06 single point with band energies (24 atoms, 18 k-points, bands at 5 k-points): 87 s on 16 vCPUs (AMD EPYC).", "Our DFT code, r²SCAN single point with band energies (24 atoms, 75 k-points, bands at 4 k-points): 7 s on 16 vCPUs (AMD EPYC).", "Our DFT code, r²SCAN single point with band energies (24 atoms, 75 k-points, bands at 14 k-points): 75 s on 4 vCPUs (Intel Xeon).", "Our DFT code, r²SCAN DFPT Γ-point phonons, permittivity and Born charges with their ground state (24 atoms, 36 k-points, further k-points of its own for the field's response): 3.5 min on 4 vCPUs (Intel Xeon Platinum 8375C).", "pydefect, finite-size charge corrections, 18 runs: 2 to 6 s each on 4 vCPUs, summing to 60 s.", "Its runs, timed or not, include those on the perfect crystal, and any on an element, but not those behind its hull of competing phases."]}}